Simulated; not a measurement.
{"formula": "KBC9N3F5", "space_group": "P2_1/c", "property": "refractive index and optical absorption", "method": {"name": "r²SCAN by independent particles, moved to HSE06's gap, without excitons, local fields, phonons or spin–orbit coupling", "program": "dft", "known_error": "In our tests on 54 crystals with direct gaps over 1.2 eV, it missed the refractive index measured below the gap by 3% on average, while Abbe numbers were about a quarter too high, and absorption near the edge was often only half the measured."}, "notes": ["Local fields, which are strong in a molecule or a molecular ion, would lower the index most along its bonds, and can halve the birefringence.", "The onsets rest on HSE06's gap, which is too narrow in such halides, and leave out excitons, which lower a real edge and so take back part of that error. In our tests on five, that gap lay from 1.5 eV under the measured edge of absorption to 0.3 above it.", "The remaining notes are on the crystal's structure and ground state.", "The gap in r²SCAN is typically 20 to 30% too narrow, by our tests."], "structure": {"cell": {"a": 11.896, "b": 12.887, "c": 7.586, "beta": 104.49}, "sites": [["K", "4e", 0.0702, 0.1613, 0.0228], ["B", "4e", 0.2012, 0.5491, 0.0796], ["C", "4e", 0.1192, 0.6269, 0.1529], ["C", "4e", 0.1525, 0.543, 0.8649], ["C", "4e", 0.1812, 0.0633, 0.6544], ["C", "4e", 0.3357, 0.5847, 0.1508], ["C", "4e", 0.3833, 0.5947, 0.3371], ["C", "4e", 0.4108, 0.6044, 0.0409], ["C", "4e", 0.4296, 0.1387, 0.2023], ["C", "4e", 0.4733, 0.1302, 0.3887], ["C", "4e", 0.498, 0.622, 0.4123], ["N", "4e", 0.0596, 0.6825, 0.2072], ["N", "4e", 0.11, 0.5349, 0.7112], ["N", "4e", 0.1635, 0.1446, 0.7053], ["F", "4e", 0.3184, 0.1625, 0.1338], ["F", "4e", 0.3171, 0.5754, 0.4528], ["F", "4e", 0.3744, 0.5977, 0.8595], ["F", "4e", 0.4033, 0.1462, 0.4986], ["F", "4e", 0.4605, 0.1305, 0.908]], "relaxed_in": "r²SCAN", "starting_structure": "a measured one from the Crystallography Open Database"}, "values": {"refractive_index_at_long_wavelengths": 1.59, "electronic_permittivity": 2.54, "refractive_index_at_589_nm": 1.62, "refractive_index_at_589_nm_by_polarisation": {"along b": 1.51, "perpendicular to the bc plane": 1.65, "along c": 1.7}, "birefringence_at_long_wavelengths": 0.172, "birefringence_at_589_nm": 0.189, "abbe_number": 32, "onset_of_direct_absorption_at_1_per_μm_eV": 5.46, "onset_above_band_gap_eV": 0.11, "onset_of_direct_absorption_at_10_per_μm_eV": 5.56, "direct_absorption_at_589_nm_per_μm": 0, "efficiency_of_an_ideal_solar_cell_0.5_μm_thick_by_direct_absorption_percent": 0.0}, "ground_state": {"method": "r²SCAN", "program": "dft", "energy_above_hull_meV_per_atom": 623, "magnetic_order": "none"}, "notes_on_the_results": {"notes": ["Every transition is moved up by 0.99 eV, which makes the least direct gap 5.34 eV, as in HSE06. That is also its band gap.", "The transition across r²SCAN's least direct gap, at Γ, is forbidden or nearly so: its Kane energy 2|p|²/m is under 0.01 eV. The first transition at that point whose mean Kane energy is 1 eV or more lies 0.23 eV higher.", "Some polarisation reaches 1 per μm at 5.42 eV, and at 5.60 eV all of them do, a spread of 0.18 eV. The first polarisation lies at 6° from c and the last along b, 90° apart.", "Up to 12 eV, the mean ε₂, smoothed by 0.1 eV, has 5 peaks, of which the lowest in energy and the most prominent are 3.1 at 6.0 eV, 3.1 at 6.4 eV, 3.6 at 8.6 eV and 2.1 at 9.5 eV."]}, "run_times": {"this_property": ["HSE06 single point with band energies (76 atoms, 4 k-points, bands at 6 k-points): 47 s on 32 vCPUs (AMD EPYC).", "r²SCAN single point with independent-particle optics (76 atoms, 20 k-points, 431 bands, k·p interpolation between the k-points): 99 s on 16 vCPUs (AMD EPYC).", "r²SCAN single point with independent-particle optics (76 atoms, 20 k-points, 1 k-point for the optics, 133 empty bands): 60 s on 16 vCPUs (AMD EPYC).", "Together these used 67 vCPU-minutes."]}}